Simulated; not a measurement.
{"formula": "La2Zn4AlSi3", "space_group": "P-4m2", "property": "Bader charges", "method": {"name": "r²SCAN, with Bader's analysis of the density", "program": "our DFT code", "known_error": "In our tests on over 100 crystals, our DFT code's and VASP's mean charges of an element differed by 0.01 e in the median, and by about 0.3 e at most, in perchlorates, where our DFT code's match a calculation with all the electrons."}, "notes": ["Sites are numbered by element in the order of the structure's list, and are given only where an element's atoms differ by 0.05 e or more.", "A Bader charge is not an oxidation state: in a salt it's usually smaller, and in an alloy it also counts how the atoms share the space.", "Our own script averages the atoms' charges, and gives any maximum of the density on a bond between two like atoms of a non-metal or metalloid to those atoms.", "Electrons between the atoms, as in an electride, count as an atom's unless the density has a maximum there."], "structure": {"cell": {"a": 4.276, "c": 10.317}, "sites": [["La", "2g", 0, 0.5, 0.2487], ["Zn", "1a", 0, 0, 0], ["Zn", "1b", 0.5, 0.5, 0], ["Zn", "2g", 0, 0.5, 0.6332], ["Al", "1c", 0.5, 0.5, 0.5], ["Si", "1d", 0, 0, 0.5], ["Si", "2g", 0, 0.5, 0.8679]], "relaxed_in": "r²SCAN", "starting_structure": "a calculated one from the Alexandria database"}, "values": {"mean_charges_e": {"La": 1.46, "Zn": -0.31, "Al": 0.75, "Si": -0.81}, "charges_of_unlike_sites_e": {"Zn1": 0.03, "Zn2": 0.02, "Zn3": -0.66, "Si1": -0.73, "Si2": -0.84}, "mean_basin_volumes_Å3": {"La": 22.2, "Zn": 16.6, "Al": 13.7, "Si": 21.4}}, "ground_state": {"method": "r²SCAN", "program": "our DFT code", "energy_above_hull_meV_per_atom": 27, "magnetic_order": "none"}, "run_times": {"this_property": ["Our DFT code, r²SCAN single point with Bader charges (10 atoms, 486 k-points): 38 s on 4 vCPUs (AMD EPYC)."]}}